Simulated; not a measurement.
{"formula": "NaGeNbO5", "space_group": "P2_1/c", "property": "elastic stiffness", "method": {"name": "r²SCAN, from the stresses under strains of about 1% with the atoms relaxed, at 0 K", "program": "dft", "known_error": "In our tests of r²SCAN on semiconductors and insulators without moments, the bulk modulus was typically 6% from the measured one (167 crystals), and the shear modulus 4%, mostly too high (57)."}, "notes": ["The constants are the independent ones, in Voigt's notation, with x along a and y in the plane of a and b.", "The first three moduli are a polycrystal's, as Hill's means of Reuss's and Voigt's bounds, and they give the sound speeds and the Debye temperature. The hydrostatic bulk modulus is a single crystal's, in the limit of zero pressure. The minimum conductivity is Cahill's estimate of what vibrations alone would carry in the same solid fully disordered, at high temperature, and isn't the crystal's.", "An elastically stable crystal can still have unstable vibrations.", "The remaining notes are on the crystal's structure and ground state.", "In a wide-gap oxide of Ti, V, Nb, Ta, Mo or W, the gap in r²SCAN is typically 0 to 15% below the measured edge of absorption, by our tests."], "values": {"bulk_modulus_GPa": 80.8, "shear_modulus_GPa": 44.9, "young_modulus_GPa": 114, "poisson_ratio": 0.27, "elastically_stable": true, "elastic_constants_GPa": {"C11": 88.6, "C12": 54.6, "C13": 50.5, "C22": 201, "C23": 67.0, "C33": 159, "C44": 41.8, "C55": 59.0, "C66": 47.2, "C15": 15.2, "C25": 8.6, "C35": 6.1, "C46": 14.3}, "density_g_per_cm3": 4.33, "hydrostatic_bulk_modulus_GPa": 73.4, "bulk_modulus_bounds_GPa": [73.4, 88.1], "shear_modulus_bounds_GPa": [41.9, 48.0], "universal_anisotropy_index": 0.94, "bulk_over_shear_modulus": 1.8, "young_moduli_along_x_y_z_GPa": [63.6, 158, 122], "linear_compressibilities_along_x_y_z_per_TPa": [9.16, 1.68, 2.79], "longitudinal_sound_speed_km_per_s": 5.7, "transverse_sound_speed_km_per_s": 3.22, "mean_sound_speed_km_per_s": 3.58, "debye_temperature_K": 455, "minimum_lattice_thermal_conductivity_W_per_m_K": 1.2}, "structure": {"cell": {"a": 6.793, "b": 8.91, "c": 7.529, "beta": 115.27}, "sites": [["Na", "4e", 0.2406, 0.0813, 0.2056], ["Ge", "4e", 0.2458, 0.0634, 0.7478], ["Nb", "4e", 0.2596, 0.7389, 0.9797], ["O", "4e", 0.0459, 0.1805, 0.5816], ["O", "4e", 0.1517, 0.5494, 0.3862], ["O", "4e", 0.2533, 0.6784, 0.7475], ["O", "4e", 0.3619, 0.5467, 0.125], ["O", "4e", 0.4367, 0.189, 0.9094]], "relaxed_in": "r²SCAN", "starting_structure": "a measured one from the Crystallography Open Database"}, "ground_state": {"method": "r²SCAN", "program": "dft", "energy_above_hull_meV_per_atom": 0, "magnetic_order": "none"}, "run_times": {"this_property": ["r²SCAN relaxation in a fixed cell for the elastic constants, 9 runs (32 atoms, 48 k-points): from 21 s (3 steps) to 45 s (7 steps) on 16 vCPUs (AMD EPYC), summing to 4.5 min."]}}